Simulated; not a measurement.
{"formula": "Be(H2PO2)2", "space_group": "P4_12_12", "property": "lattice thermal conductivity", "of": {"temperature_K": 300}, "method": {"name": "the phonons' Boltzmann equation by relaxation times, with three-phonon and isotope scattering, and wave-like tunnelling between branches, on forces from r²SCAN+rVV10", "program": "The DFT code and phono3py 4.13, with our own scripts for the force constants", "known_error": "In our tests near 300 K, some in PBEsol, crystals that were too anharmonic for this method or had imaginary modes came out at 0.3 to 4 times the measured value."}, "notes": ["Hydrogen's zero-point motion is large, and its effect on the force constants is left out. An element's sites are numbered in the order in which the structure lists them.", "Wavevectors q are in the reciprocal axes of the conventional cell.", "The remaining notes are on the crystal's structure and ground state.", "The gap in r²SCAN+rVV10 is typically 20 to 30% too narrow, by our tests."], "caution": "Some of these results are doubtful; see the notes after them.", "structure": {"cell": {"a": 4.998, "c": 19.024}, "sites": [["Be", "4a", 0.01, 0.01, 0], ["H", "8b", 0.0075, 0.1623, 0.1851], ["H", "8b", 0.018, 0.4378, 0.3543], ["P", "8b", 0.0036, 0.4411, 0.1752], ["O", "8b", 0.0565, 0.2197, 0.9362], ["O", "8b", 0.0617, 0.7113, 0.9715]], "relaxed_in": "r²SCAN+rVV10", "starting_structure": "a measured one from the Crystallography Open Database"}, "values": {"conductivity_W_per_m_K": null}, "ground_state": {"method": "r²SCAN+rVV10", "program": "dft", "energy_above_hull_meV_per_atom": 32, "magnetic_order": "none"}, "notes_on_the_results": {"notes": ["The conductivity isn't settled, since the fitted force constants give imaginary phonons, among them one of 20i cm⁻¹ at M (in the Brillouin zone of P4_12_12), with 67% of its kinetic energy on O (58% on O2) and 26% on P, so the crystal may be unstable at 0 K in this method, though the error from the fit or the k-points can be as large in a soft mode.", "With the imaginary modes simply left out, phono3py gives 1.8 W/(m K) at 300 K, as a mean over directions, with principal values from 1.5 to 1.9. That is by relaxation times and tunnelling, and without four-phonon scattering. It may be far off, and counts as no value. In our test in DFT, five real crystals with modes of up to 110i cm⁻¹ came out at 0.3 to 1.9 times their measured conductivities.", "Its harmonic spectrum, by frozen waves, leaves it unsettled whether any mode is imaginary. The lowest came out at 21i cm⁻¹ at q = (1/3, 1/3, 0).", "The remaining notes are on the crystal's structure and ground state.", "Its volume ends 6% smaller than in the measured structure from which it began. The calculation leaves out thermal and zero-point expansion."]}, "run_times": {"this_property": ["Drawing of randomly displaced supercells: 3 s on 4 vCPUs (AMD EPYC).", "r²SCAN+rVV10 single point, 40 runs: from 9 s (132 atoms, 4 k-points) to 26 s (220 atoms, 4 k-points) on 16 vCPUs, summing to 11 min.", "r²SCAN DFPT permittivity and Born charges with their ground state (44 atoms, 32 k-points, further k-points of its own for the field's response): 13 s on 16 vCPUs (AMD EPYC).", "phono3py, harmonic phonons, after a fit of force constants to given forces (44 atoms, 75 q-points): 4.6 min on 16 vCPUs (AMD EPYC).", "phono3py, phonon Boltzmann transport by relaxation times with three-phonon scattering, after a fit of force constants to given forces (44 atoms, 75 q-points): 6.3 min on 16 vCPUs (AMD EPYC).", "Together these used 5.8 vCPU-hours."]}}